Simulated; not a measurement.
{"formula": "NaMnFe2(PO4)3", "space_group": "C2/c", "property": "magnetic ground state among collinear orders", "method": {"name": "r²SCAN+U (U = 1.7 eV on Mn and 2.5 eV on Fe)", "program": "dft", "known_error": "On oxides and halides with a U in our tests, it told rightly whether a magnet has a net moment or is an antiferromagnet in 158 of 184, missed measured ordered moments by 0.3 μB on average, and gave an order to 10 of 11 that really have none. Its competing phases and elements may have used one too. Put on one zero, their energies agreed within 0.13 meV per atom in nine of ten, but about one magnetic run in fifty ended in another state."}, "notes": ["The moments are spins alone, and a site's is that within a sphere whose radius is about 0.4 of its atom's shortest bond.", "A label such as O1 counts that element's sites, in the structure's order.", "In our tests on oxides, the gap in r²SCAN with a U missed measured ones by 0.5 eV on average, and was about as often too wide as too narrow."], "caution": "Some of these results are doubtful; see the notes after them.", "structure": {"cell": {"a": 12.009, "b": 12.541, "c": 6.404, "beta": 114.04}, "sites": [["Na", "4a", 0, 0, 0], ["Mn", "4e", 0, 0.2402, 0.25], ["Fe", "8f", 0.2186, 0.3484, 0.1262], ["P", "4e", 0, 0.7848, 0.25], ["P", "8f", 0.2442, 0.391, 0.6305], ["O", "8f", 0.0469, 0.2852, 0.9674], ["O", "8f", 0.1004, 0.1403, 0.7442], ["O", "8f", 0.1203, 0.1035, 0.3151], ["O", "8f", 0.1732, 0.3356, 0.3965], ["O", "8f", 0.1913, 0.4977, 0.1247], ["O", "8f", 0.2255, 0.322, 0.8168]], "relaxed_in": "r²SCAN+U (U = 1.7 eV on Mn and 2.5 eV on Fe)", "starting_structure": "a calculated one from the Open Quantum Materials Database"}, "values": {"magnetic_order": "antiferromagnetic", "kind_of_order_is_decided_in_this_method": true, "net_moment_μB_per_formula_unit": 0.0, "site_moments_μB": {"Mn": [4.28, -4.28], "Fe": [3.96, -3.96], "O1": [0.04, -0.04], "O2": [0.07, -0.07], "O4": [0.05, -0.05], "O5": [0.11, -0.11], "O6": [0.1, -0.1]}, "list_of_orders": [{"order": "the ground state's order (spins opposed in none of the Fe–Fe pairs at 3.20 Å, all of the Fe–Mn pairs at 3.32 Å, none at 4.20 Å and all of the Mn–Mn pairs at 5.55 Å)", "energy_meV_per_magnetic_atom": -18.5}, {"order": "spins opposed in none of the Fe–Fe pairs at 3.20 Å, half of the Fe–Mn pairs at 3.32 Å, half at 4.20 Å and all of the Mn–Mn pairs at 5.55 Å", "energy_meV_per_magnetic_atom": -16.0}, {"order": "spins opposed in none of the Fe–Fe pairs at 3.20 Å, half of the Fe–Mn pairs at 3.32 Å, half at 4.20 Å and none of the Mn–Mn pairs at 5.55 Å", "energy_meV_per_magnetic_atom": -15.8}, {"order": "spins opposed in all of the Fe–Fe pairs at 3.20 Å, all of the Fe–Mn pairs at 3.32 Å, all at 4.20 Å and none of the Mn–Mn pairs at 5.55 Å", "energy_meV_per_magnetic_atom": -15.7}, {"order": "Fe opposed to Mn (spins opposed in none of the Fe–Fe pairs at 3.20 Å, all of the Fe–Mn pairs at 3.32 Å, all at 4.20 Å and none of the Mn–Mn pairs at 5.55 Å)", "energy_meV_per_magnetic_atom": -11.0}, {"order": "parallel spins", "energy_meV_per_magnetic_atom": 0}]}, "ground_state": {"method": "r²SCAN+U", "program": "dft", "energy_above_hull_meV_per_atom": 0}, "notes_on_the_results": {"notes": ["By their coarse meshes of k-points, the list's energies can be several meV off.", "Spins are parallel out to 3.20 Å, and opposed in all of the Fe–Mn pairs at 3.32 Å and in none at 4.20 Å.", "This is the lowest state found from 23 collinear starts. The list's distances and energies, per Mn or Fe atom, are from rougher runs with fewer k-points, on the structure relaxed from parallel spins. With the two compared states relaxed and with the full k-points, this state lies 19.0 meV per Mn or Fe atom below parallel spins. The list leaves out further states, from −14.6 up."]}}